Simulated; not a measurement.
{"formula": "ZrPtZn", "space_group": "Pnma", "property": "relaxed structure and formation energy", "method": {"name": "r²SCAN", "program": "dft", "known_error": "On alloys and other crystals with few anions or none in our tests, it missed measured formation enthalpies by 0.05 eV per atom and volumes by 1.5% on average. Its competing phases and elements may have used any of our builds. Put on one zero, their energies agreed within 0.13 meV per atom in nine of ten, but about one magnetic run in fifty ended in another state."}, "notes": ["A learned potential took the relaxation's first steps, and DFT finished it. No distortion of lower symmetry was looked for, except any that an order of spins or orbitals brings, so the crystal may be unstable against one.", "The values with spin–orbit coupling rest on a further run, with no atom moved. All the others leave it out.", "The hull is built from a list of measured and predicted phases of these elements, in the same method. Most of those were relaxed by a learned potential and then loosely by DFT, which in a few left the potential's cell as it was.", "In our tests the cohesive energies of 22 transition metals missed by 0.4 eV per atom on average, and a compound carries its elements' errors in proportion.", "The states at the Fermi level are averaged over about 0.1 eV.", "The formation energy is relative to ω-Zr (lower in r²SCAN than its usual form), fcc Pt and hcp Zn."], "values": {"formation_energy_eV_per_atom": -0.875, "energy_above_hull_meV_per_atom": 38, "cohesive_energy_eV_per_atom": 5.16, "band_gap_eV": 0.0, "states_at_fermi_level_per_eV_per_atom": 0.52, "unenhanced_sommerfeld_coefficient_mJ_per_K2_per_mol_of_atoms": 1.23, "density_g_per_cm3": 11.18, "volume_Å3_per_atom": 17.42, "magnetic_order": "none", "formation_energy_with_spin_orbit_eV_per_atom": -0.874, "band_gap_with_spin_orbit_eV": 0.0, "states_at_fermi_level_with_spin_orbit_per_eV_per_atom": 0.52, "dimensions_of_bonding": 3, "is_polar": false, "nearest_neighbours_Å": {"Pt–Zn": 2.57, "Zr–Pt": 2.68}, "neighbours": {"Zr": "5 Pt (1 at 2.68, 2 at 2.79 and 2 at 3.04 Å), 6 Zn at 2.97 to 3.18 Å and 4 Zr (2 at 3.39 and 2 at 3.56 Å)", "Pt": "4 Zn (1 at 2.57, 2 at 2.60 and 1 at 2.62 Å) and 5 Zr (1 at 2.68, 2 at 2.79 and 2 at 3.04 Å)", "Zn": "4 Pt (1 at 2.57, 2 at 2.60 and 1 at 2.62 Å), 6 Zr at 2.97 to 3.18 Å and 2 Zn at 2.98 Å"}, "shortest_distances_of_other_pairs_Å": {"Pt–Pt": 3.89}, "lowest_mixture_of_other_formulas": [{"formula": "Zr2Pt2Zn3", "space_group": "C2/m", "share_of_atoms": 0.778, "formation_energy_eV_per_atom": -0.779, "structure_is_from": "Alexandria"}, {"formula": "ZrPt", "space_group": "Cmcm", "share_of_atoms": 0.222, "formation_energy_eV_per_atom": -1.207, "structure_is_from": "the Materials Project"}], "energy_above_that_mixture_meV_per_atom": -2}, "structure": {"cell": {"a": 6.502, "b": 4.229, "c": 7.601}, "sites": [["Zr", "4c", 0.0208, 0.25, 0.1874], ["Pt", "4c", 0.2431, 0.25, 0.8911], ["Zn", "4c", 0.1433, 0.25, 0.564]], "relaxed_in": "r²SCAN", "before_relaxation": {"source": "a calculated one from the Alexandria database", "space_group": "Pnma", "cell": {"a": 6.475, "b": 4.308, "c": 7.654}, "sites": [["Zr", "4c", 0.0194, 0.25, 0.1879], ["Pt", "4c", 0.2438, 0.25, 0.8912], ["Zn", "4c", 0.1486, 0.25, 0.5634]]}}, "notes_on_the_results": {"notes": ["The crystal lies 38 meV per atom above another structure of this formula, one from Alexandria in space group Cmcm. That structure has a formation energy of −0.914 eV per atom and 17.4 Å³ per atom, and is listed with 6 atoms in its primitive cell. On its own mesh of k-points, that structure's gap is zero in r²SCAN.", "No lower state came from starting with parallel or opposed spins."]}, "run_times": {"relaxation_and_ground_state": ["The learned potential PET-MAD, first guess at the structure, which DFT may not use (12 atoms): 21 s on 4 vCPUs (Intel Xeon).", "r²SCAN single point, 9 runs (12 atoms): from 19 s (144 k-points, light settings) to 60 s (144 k-points, spin-polarised, light settings) on 4 vCPUs (Intel Xeon), summing to 5.3 min.", "r²SCAN single point, 3 runs (spin-polarised, light settings): from 13 s (12 atoms, 144 k-points) to 50 s (24 atoms, 72 k-points) on 16 vCPUs (Intel Xeon), summing to 1.7 min.", "r²SCAN relaxation, 2 runs (12 atoms, 7 steps): 19 s (200 k-points) and 40 s (420 k-points) on 16 vCPUs (Intel Xeon).", "r²SCAN single point with band energies (12 atoms, 224 k-points, bands at 198 k-points): 17 s on 16 vCPUs (Intel Xeon).", "r²SCAN single point with density of states (12 atoms, 108 k-points, 864-point k-mesh for the density of states): 23 s on 16 vCPUs (Intel Xeon).", "r²SCAN+SOC single point with density of states (12 atoms, 108 k-points, 864-point k-mesh for the density of states): 73 s on 16 vCPUs (Intel Xeon).", "Together these used 96 vCPU-minutes."]}}